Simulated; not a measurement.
{"formula": "CdGeAs2", "space_group": "I-42d", "property": "self-trapping of a carrier as a small polaron", "of": {"carrier": "electron"}, "method": {"name": "r²SCAN+rVV10 supercell at one k-point, searched from several distortions in PBEsol, with the carrier's self-interaction avoided by taking its energy from an orbital of the distorted, neutral cell and its forces from a run with a twentieth of it", "program": "VASP 6.6.1, with our DFT code for the permittivities", "known_error": "In 34 cases in oxides and halides, of which only three were free holes, it agreed with measurement on whether a carrier traps itself."}, "notes": ["A starting distortion around a single atom was calculated for Ge and Cd, and for no other element."], "caution": "The crystal's structure or ground state is in some doubt; see the notes after the results.", "structure": {"cell": {"a": 5.957, "c": 11.236}, "sites": [["Cd", "4a", 0, 0, 0], ["Ge", "4b", 0, 0, 0.5], ["As", "8d", 0.2784, 0.25, 0.125]], "relaxed_in": "r²SCAN+rVV10", "starting_structure": "a calculated one from the Materials Project"}, "values": {"trapping_energy_eV": 0.0}, "ground_state": {"method": "r²SCAN+rVV10", "program": "our DFT code", "energy_above_hull_meV_per_atom": 0, "magnetic_order": "none"}, "notes_on_the_results": {"notes": ["The supercell has 48 atoms, and its images lie 11.0 Å apart. In that cell, at one mean-value k-point, away from Γ, VASP relaxed three starting distortions with PBEsol, in which none bound the electron, and then the likeliest of them with r²SCAN+rVV10. In r²SCAN+rVV10, at that k-point, the undistorted cell's lowest empty orbital is 58% on As, 27% on Ge and 14% on Cd, counting only what lies within spheres about the atoms, which would miss much of it if it is s-like.", "No self-trapped electron was found. From the likeliest starting structure it spread too far to count as localised in both functionals, even when the forces that it exerts on the atoms were artificially increased. So the trapping energy is given as 0. A large polaron, wider than the cell, isn't ruled out.", "The remaining notes are on the crystal's structure and ground state.", "In r²SCAN+rVV10, a gap as narrow as this crystal's is often half the real one, or less."]}, "run_times": {"this_property": ["Our DFT code, r²SCAN single point, 2 runs (8 atoms): 5 s (75 k-points) and 8 s (200 k-points) on 4 vCPUs (AMD EPYC).", "Our DFT code, r²SCAN single point with band energies, 3 runs (8 atoms, 147 k-points): from 6 s (bands at 3 k-points) to 13 s (bands at 70 k-points) on 4 vCPUs (AMD EPYC), summing to 26 s.", "Our DFT code, r²SCAN DFPT permittivity and Born charges with their ground state (8 atoms, 75 k-points): 13 min on 4 vCPUs (AMD EPYC).", "Our DFT code, r²SCAN DFPT Γ-point phonons with their ground state (8 atoms, 75 k-points): 9.9 min on 16 vCPUs (AMD EPYC)."]}}